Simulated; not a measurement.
{"material": "amorphous Si₀.₉Al₀.₁O₁.₉₅ on InAlAs₂", "family": "amorphous insulators on silicon, germanium and other cubic channels", "design": {"channel": "InAlAs2", "host": "Si", "guest": "Al", "share": 0.1, "nitrogen": 0}, "what": "one periodic stack of amorphous Si₀.₉Al₀.₁O₁.₉₅ and InAlAs₂(001), with two interfaces", "formula": "Al30In24As40O119Si49", "method": "A stack is periodic, with two abrupt interfaces on InAlAs₂(001), and has no native oxide, interlayer, hydrogen or fixed charge. Both of the channel's faces end in Al and In. The insulator has just enough extra anions to take the electrons of the faces' cut bonds. The channel is an unstrained, ordered cell of eight atoms, and not a random alloy. The insulator was melted and quenched between the faces by the learned potential PET-MAD, with every mass set to 25 u, under restraints that keep the channel whole, its back bonds free of anions, the anions apart and the film unpolarised. Then r²SCAN relaxed it for up to about eight steps at one k-point, with the channel's inner planes held, and lined up the two sides by the potentials at their atoms. The insulator's edges are medians over 6 cells of the glass alone, which PET-MAD quenched and r²SCAN relaxed. They are from PBE0 with 1/ε∞ of exact exchange, in one snapshot of PET-MAD's zero-point and 300 K vibrations. The channel's edges are HSE06's at r²SCAN's lattice, with the valence edge raised as spin–orbit coupling raises r²SCAN's. The code is our DFT code, but for the channel's lattice and spin–orbit shift and the glass's ε∞, which are VASP's.", "check_against_measurements": {"summary": "This method failed its check, against internal photoemission from one group on 12 channels and photoemission from seven groups on silicon. Between channels, a change in the insulator's conduction edge over the channel's valence edge was 0.68 eV off (root mean square), where 0.5 was allowed and predicting no change gives 0.70. A change of insulator was 0.69 eV off for electrons, against 0.64, and 0.87 for holes, against 0.92. Without silica, both were about twice as far off as predicting no change. Against internal photoemission, the conduction edges of insulators other than silica lay 0.5 eV too low on silicon, on average, and 0.5 eV too high on germanium. Barriers for holes were 0.7 eV too high on average, and Al₂O₃'s and HfO₂'s on silicon 0.9 to 2.3 eV too high. Nine of the alloy channels weren't compared, SiGe among them. The channel's gap, which the barrier for electrons subtracts, is unchecked, as are the density, the permittivity and the bonds.", "properties": {}}, "caveats": ["The potential feels no long-range field, and it sets where the ions near the interface end up, and so the interface's dipole. Melting eight pairs again in r²SCAN moved their mean barriers by up to 0.7 eV, and the standard errors leave that out.", "A stack has a gap if r²SCAN gives it over 0.3 eV at its one k-point. The others are averaged in, and the mean is unsound if they are the majority.", "By our own rule, a cell is partly crystallised if its cations' strongest Bragg peak is over half a perfect crystal's. Glassy ones have 0.15 to 0.4 of it, and some lie between.", "The hybrid's gaps of these glasses can miss those of real films by about 2 eV either way. Silica's is 9.9 eV against a measured 8.9 (Afanas'ev and Stesmans, 2000)."], "this_stack": {"electron_barrier_ev": 2.814, "hole_barrier_ev": 5.143, "r2scan_gap_at_one_k_point_ev": 1.48}, "mean_of_all_stacks": {"electron_barrier_ev": 3.741, "hole_barrier_ev": 4.214, "percent_with_a_gap": 100.0}, "partly_crystallised": false, "strongest_bragg_peak_of_the_cations": 0.145, "mean_atom_of_the_channel_faces": {"bonds_to_insulator_anions": 1.938, "bonds_to_insulator_cations": 0.062, "bonds_along_the_face": 0.0, "share_with_under_four_bonds": 0.188}, "largest_force_left_ev_angstrom": 0.136, "quench_ps": 13.8, "structure_from_learned_potential": {"lattice_angstrom": [[11.771, 0.0, 0.0], [0.0, 11.771, 0.0], [0.0, 0.0, 34.352]], "sites_fractional": [["Al", 0.0057, 0.0017, 0.4456], ["In", 0.2539, 0.2812, 0.4253], ["Al", 0.0457, 0.5618, 0.4295], ["In", 0.2658, 0.7662, 0.4169], ["Al", 0.4638, 0.9774, 0.4314], ["In", 0.7618, 0.2609, 0.4142], ["Al", 0.4589, 0.4893, 0.4245], ["In", 0.7781, 0.8261, 0.4383], ["As", 0.1021, 0.3928, 0.3847], ["As", 0.3798, 0.1292, 0.3869], ["As", 0.1035, 0.8853, 0.3869], ["As", 0.3838, 0.6253, 0.3773], ["As", 0.6042, 0.3794, 0.3822], ["As", 0.8986, 0.1116, 0.3868], ["As", 0.6105, 0.8804, 0.3888], ["As", 0.8876, 0.6542, 0.393], ["Al", 1.0, 0.2499, 0.3432], ["In", 0.2472, 0.0015, 0.3443], ["Al", 0.0023, 0.7576, 0.3434], ["In", 0.2459, 0.4969, 0.3401], ["Al", 0.4962, 0.2468, 0.3423], ["In", 0.7501, 0.9994, 0.3435], ["Al", 0.506, 0.7525, 0.3421], ["In", 0.7543, 0.5091, 0.3458], ["As", 0.1142, 0.125, 0.2998], ["As", 0.3858, 0.375, 0.2998], ["As", 0.1142, 0.625, 0.2998], ["As", 0.3858, 0.875, 0.2998], ["As", 0.6142, 0.125, 0.2998], ["As", 0.8858, 0.375, 0.2998], ["As", 0.6142, 0.625, 0.2998], ["As", 0.8858, 0.875, 0.2998], ["Al", 0.0, 0.0, 0.257], ["In", 0.25, 0.25, 0.257], ["Al", 0.0, 0.5, 0.257], ["In", 0.25, 0.75, 0.257], ["Al", 0.5, 0.0, 0.257], ["In", 0.75, 0.25, 0.257], ["Al", 0.5, 0.5, 0.257], ["In", 0.75, 0.75, 0.257], ["As", 0.1142, 0.375, 0.2142], ["As", 0.3858, 0.125, 0.2142], ["As", 0.1142, 0.875, 0.2142], ["As", 0.3858, 0.625, 0.2142], ["As", 0.6142, 0.375, 0.2142], ["As", 0.8858, 0.125, 0.2142], ["As", 0.6142, 0.875, 0.2142], ["As", 0.8858, 0.625, 0.2142], ["Al", 0.0, 0.25, 0.1713], ["In", 0.25, 0.0, 0.1713], ["Al", 0.0, 0.75, 0.1713], ["In", 0.25, 0.5, 0.1713], ["Al", 0.5, 0.25, 0.1713], ["In", 0.75, 0.0, 0.1713], ["Al", 0.5, 0.75, 0.1713], ["In", 0.75, 0.5, 0.1713], ["As", 0.1142, 0.125, 0.1285], ["As", 0.3858, 0.375, 0.1285], ["As", 0.1142, 0.625, 0.1285], ["As", 0.3858, 0.875, 0.1285], ["As", 0.6142, 0.125, 0.1285], ["As", 0.8858, 0.375, 0.1285], ["As", 0.6142, 0.625, 0.1285], ["As", 0.8858, 0.875, 0.1285], ["Al", 0.9932, 0.0037, 0.0881], ["In", 0.2558, 0.2485, 0.084], ["Al", 0.9991, 0.4998, 0.0865], ["In", 0.25, 0.7557, 0.0867], ["Al", 0.4964, 0.0022, 0.084], ["In", 0.7466, 0.2529, 0.0834], ["Al", 0.5056, 0.4947, 0.0887], ["In", 0.7501, 0.755, 0.0838], ["As", 0.116, 0.3767, 0.0437], ["As", 0.3849, 0.1241, 0.0385], ["As", 0.111, 0.8861, 0.0473], ["As", 0.4099, 0.6318, 0.0483], ["As", 0.601, 0.3763, 0.0414], ["As", 0.8842, 0.1217, 0.045], ["As", 0.6092, 0.8783, 0.0408], ["As", 0.899, 0.6319, 0.043], ["Al", 0.9952, 0.2397, 0.9999], ["In", 0.2126, 0.0315, 0.0012], ["Al", 0.053, 0.7382, 0.0029], ["In", 0.247, 0.5302, 0.0168], ["Al", 0.5163, 0.2288, 0.9932], ["In", 0.7319, 0.0232, 0.0017], ["Al", 0.516, 0.7376, 0.9972], ["In", 0.742, 0.5113, 0.0079], ["O", 0.2423, 0.9391, 0.5107], ["O", 0.7553, 0.5903, 0.782], ["O", 0.986, 0.7282, 0.9593], ["O", 0.0195, 0.221, 0.7289], ["Si", 0.9268, 0.1836, 0.9039], ["Si", 0.1307, 0.7436, 0.8818], ["O", 0.6065, 0.5949, 0.9093], ["O", 0.0717, 0.7191, 0.5158], ["O", 0.8542, 0.6988, 0.66], ["O", 0.9413, 0.9663, 0.8283], ["O", 0.9479, 0.3322, 0.5223], ["Si", 0.6992, 0.9337, 0.6229], ["Si", 0.5954, 0.5337, 0.4881], ["Si", 0.5504, 0.5249, 0.6531], ["O", 0.3592, 0.4027, 0.4436], ["O", 0.9937, 0.4165, 0.7639], ["O", 0.5119, 0.0481, 0.4718], ["Si", 0.9752, 0.1484, 0.6917], ["Al", 0.6858, 0.4745, 0.898], ["Al", 0.1777, 0.5294, 0.8336], ["O", 0.9142, 0.4366, 0.6585], ["O", 0.4588, 0.2773, 0.95], ["O", 0.3133, 0.7535, 0.6384], ["Si", 0.9739, 0.2821, 0.7673], ["Si", 0.6849, 0.1329, 0.8731], ["Si", 0.3093, 0.8342, 0.5301], ["O", 0.7886, 0.9866, 0.9474], ["Si", 0.456, 0.3008, 0.6764], ["Al", 0.4229, 0.5587, 0.7987], ["O", 0.6791, 0.1872, 0.8289], ["Si", 0.6361, 0.2941, 0.497], ["O", 0.6419, 0.1993, 0.5983], ["Si", 0.7275, 0.7197, 0.6762], ["O", 0.049, 0.4591, 0.5778], ["O", 0.1945, 0.1719, 0.625], ["O", 0.9025, 0.3739, 1.0], ["O", 0.9323, 0.2564, 0.9457], ["O", 0.8056, 0.806, 0.7945], ["O", 0.0294, 0.2368, 0.8065], ["O", 0.8612, 0.3256, 0.5918], ["Al", 0.0261, 0.1908, 0.5021], ["O", 0.3186, 0.4736, 0.8346], ["Si", 0.971, 0.9409, 0.8735], ["Si", 0.1259, 0.0581, 0.6355], ["O", 0.1507, 0.3808, 0.6492], ["O", 0.0704, 0.4415, 0.8434], ["O", 0.4023, 0.2895, 0.8753], ["O", 0.2068, 0.9488, 0.6381], ["O", 0.5561, 0.5633, 0.8174], ["Si", 0.2706, 0.7739, 0.9565], ["O", 0.677, 0.8278, 0.6526], ["O", 0.0914, 0.872, 0.8744], ["O", 0.4058, 0.9434, 0.6077], ["O", 0.6823, 0.663, 0.5647], ["Si", 0.8666, 0.3211, 0.6423], ["O", 0.2527, 0.5694, 0.597], ["Si", 0.487, 0.9514, 0.5696], ["O", 0.855, 0.5269, 0.5503], ["O", 0.7892, 0.0185, 0.7757], ["O", 0.9771, 0.9058, 0.5461], ["O", 0.6132, 0.9313, 0.5861], ["Si", 0.6518, 0.1778, 0.6437], ["Si", 0.6949, 0.2583, 0.79], ["Si", 0.7854, 0.0827, 0.4932], ["O", 0.7174, 0.5976, 0.4925], ["O", 0.0264, 0.6575, 0.89], ["O", 0.9634, 0.8705, 0.4694], ["O", 0.4433, 0.8585, 0.5375], ["O", 0.1028, 0.5284, 0.7088], ["O", 0.5964, 0.364, 0.8934], ["O", 0.9742, 0.4987, 0.9391], ["O", 0.2108, 0.2735, 0.8463], ["O", 0.3462, 0.6868, 0.7922], ["O", 0.9546, 0.2201, 0.6528], ["O", 0.5379, 0.193, 0.669], ["O", 0.4033, 0.7534, 0.9653], ["Si", 0.4538, 0.1233, 0.5048], ["Si", 0.9295, 0.4175, 0.5607], ["O", 0.746, 0.2743, 0.658], ["O", 0.9213, 0.1021, 0.4799], ["Si", 0.2917, 0.8694, 0.6144], ["O", 0.0708, 0.2928, 0.468], ["O", 0.8367, 0.2398, 0.7711], ["O", 0.6428, 0.6736, 0.9786], ["O", 0.7092, 0.9978, 0.8738], ["O", 0.382, 0.2917, 0.7961], ["O", 0.9992, 0.5127, 0.4748], ["O", 0.1489, 0.782, 0.7612], ["Si", 0.5656, 0.5897, 0.5721], ["O", 0.5899, 0.5023, 0.608], ["O", 0.7476, 0.9629, 0.4764], ["Si", 0.9879, 0.7283, 0.6519], ["Si", 0.9556, 0.9234, 0.5924], ["O", 0.853, 0.7406, 0.5201], ["Si", 0.8062, 0.7023, 0.7624], ["O", 0.2404, 0.355, 0.5795], ["Si", 0.3337, 0.3279, 0.8384], ["O", 0.3673, 0.8775, 0.4428], ["O", 0.6565, 0.1805, 0.7521], ["O", 0.1934, 0.6873, 0.9873], ["O", 0.4558, 0.664, 0.5854], ["Al", 0.7464, 0.2305, 0.566], ["O", 0.8235, 0.9334, 0.6035], ["O", 0.8122, 0.6469, 0.9248], ["O", 0.5419, 0.4093, 0.6779], ["O", 0.6658, 0.8165, 0.9185], ["O", 0.1649, 0.6333, 0.4517], ["O", 0.2294, 0.9014, 0.9607], ["O", 0.6689, 0.3885, 0.7903], ["O", 0.0034, 0.8174, 0.6168], ["O", 0.0241, 0.0367, 0.6047], ["Si", 0.6827, 0.5139, 0.8126], ["Si", 0.1154, 0.4684, 0.7487], ["O", 0.7501, 0.4953, 0.8526], ["O", 0.0065, 0.2675, 0.88], ["O", 0.3631, 0.3092, 0.6423], ["O", 0.2905, 0.7186, 0.5058], ["Si", 0.8778, 0.9218, 0.7896], ["O", 0.9422, 0.6863, 0.7526], ["O", 0.4198, 0.5697, 0.6522], ["O", 0.1922, 0.5259, 0.5248], ["O", 0.8733, 0.8615, 0.8917], ["O", 0.1051, 0.1551, 0.9849], ["Si", 0.3501, 0.357, 0.7547], ["O", 0.5127, 0.2463, 0.5071], ["Si", 0.9657, 0.3821, 0.4744], ["O", 0.7069, 0.3337, 0.534], ["O", 0.7091, 0.1918, 0.4733], ["O", 0.5382, 0.5269, 0.5312], ["Si", 0.2133, 0.6968, 0.7889], ["O", 0.2102, 0.3699, 0.755], ["O", 0.9708, 0.9063, 0.755], ["O", 0.7649, 0.4304, 0.9423], ["O", 0.7392, 0.7418, 0.7234], ["O", 0.6411, 0.6129, 0.6719], ["O", 0.234, 0.7295, 0.912], ["O", 0.1245, 0.1289, 0.5319], ["Si", 0.0791, 0.3055, 0.8437], ["Si", 0.97, 0.8104, 0.5126], ["Si", 0.8924, 0.3939, 0.9537], ["O", 0.3934, 0.2843, 0.7183], ["Si", 0.025, 0.7892, 0.7378], ["O", 0.0701, 0.0587, 0.6797], ["O", 0.4687, 0.0719, 0.5483], ["O", 0.7959, 0.1945, 0.8918], ["Si", 0.7801, 0.1206, 0.7458], ["Si", 0.7562, 0.9176, 0.9095], ["O", 0.3197, 0.1446, 0.4939], ["Si", 0.1765, 0.6426, 0.4998], ["Si", 0.2353, 0.3042, 0.6244], ["O", 0.1308, 0.0681, 0.4611], ["Si", 0.2075, 0.0665, 0.5008], ["O", 0.6891, 0.0463, 0.6502], ["O", 0.5672, 0.1506, 0.8959], ["Si", 0.6797, 0.6858, 0.9318], ["O", 0.8514, 0.1011, 0.7073], ["O", 0.0551, 0.6181, 0.6403], ["O", 0.7881, 0.1128, 0.539], ["O", 0.0376, 0.7893, 0.6919], ["Si", 0.7801, 0.6315, 0.5329], ["O", 0.6177, 0.4059, 0.4709], ["O", 0.6386, 0.159, 0.9891], ["O", 0.1572, 0.5666, 0.7825], ["O", 0.9795, 0.058, 0.8985], ["Al", 0.0567, 0.4871, 0.6621], ["Si", 0.1867, 0.4789, 0.5694], ["O", 0.2465, 0.825, 0.5724], ["Si", 0.5064, 0.2727, 0.906], ["O", 0.5193, 0.5904, 0.4555], ["Si", 0.9479, 0.634, 0.9285], ["Si", 0.3558, 0.6378, 0.6177], ["O", 0.4042, 0.481, 0.757], ["O", 0.1752, 0.6858, 0.8384], ["O", 0.8559, 0.3635, 0.4496]]}, "structure_after_r2scan": {"lattice_angstrom": [[11.771, 0.0, 0.0], [0.0, 11.771, 0.0], [0.0, 0.0, 34.352]], "sites_fractional": [["Al", 0.022, 0.964, 0.4478], ["In", 0.2528, 0.2826, 0.4238], ["Al", 0.0468, 0.5474, 0.4314], ["In", 0.2654, 0.7523, 0.419], ["Al", 0.4642, 0.9687, 0.4302], ["In", 0.7662, 0.25, 0.4143], ["Al", 0.4661, 0.4816, 0.4248], ["In", 0.7667, 0.8055, 0.4317], ["As", 0.101, 0.3905, 0.3837], ["As", 0.3801, 0.1283, 0.3886], ["As", 0.1064, 0.8742, 0.3874], ["As", 0.3896, 0.6202, 0.3789], ["As", 0.6081, 0.3709, 0.3831], ["As", 0.9037, 0.106, 0.3852], ["As", 0.6071, 0.8785, 0.3857], ["As", 0.8888, 0.6435, 0.3937], ["Al", 0.9967, 0.2472, 0.3426], ["In", 0.2472, 0.0015, 0.3452], ["Al", 0.9985, 0.7525, 0.3434], ["In", 0.2472, 0.4981, 0.3405], ["Al", 0.4955, 0.245, 0.3422], ["In", 0.7512, 0.0019, 0.3428], ["Al", 0.5034, 0.7505, 0.3412], ["In", 0.7518, 0.5044, 0.3456], ["As", 0.1142, 0.125, 0.2998], ["As", 0.3858, 0.375, 0.2998], ["As", 0.1142, 0.625, 0.2998], ["As", 0.3858, 0.875, 0.2998], ["As", 0.6142, 0.125, 0.2998], ["As", 0.8858, 0.375, 0.2998], ["As", 0.6142, 0.625, 0.2998], ["As", 0.8858, 0.875, 0.2998], ["Al", 0.0, 0.0, 0.257], ["In", 0.25, 0.25, 0.257], ["Al", 0.0, 0.5, 0.257], ["In", 0.25, 0.75, 0.257], ["Al", 0.5, 0.0, 0.257], ["In", 0.75, 0.25, 0.257], ["Al", 0.5, 0.5, 0.257], ["In", 0.75, 0.75, 0.257], ["As", 0.1142, 0.375, 0.2142], ["As", 0.3858, 0.125, 0.2142], ["As", 0.1142, 0.875, 0.2142], ["As", 0.3858, 0.625, 0.2142], ["As", 0.6142, 0.375, 0.2142], ["As", 0.8858, 0.125, 0.2142], ["As", 0.6142, 0.875, 0.2142], ["As", 0.8858, 0.625, 0.2142], ["Al", 0.0, 0.25, 0.1713], ["In", 0.25, 0.0, 0.1713], ["Al", 0.0, 0.75, 0.1713], ["In", 0.25, 0.5, 0.1713], ["Al", 0.5, 0.25, 0.1713], ["In", 0.75, 0.0, 0.1713], ["Al", 0.5, 0.75, 0.1713], ["In", 0.75, 0.5, 0.1713], ["As", 0.1142, 0.125, 0.1285], ["As", 0.3858, 0.375, 0.1285], ["As", 0.1142, 0.625, 0.1285], ["As", 0.3858, 0.875, 0.1285], ["As", 0.6142, 0.125, 0.1285], ["As", 0.8858, 0.375, 0.1285], ["As", 0.6142, 0.625, 0.1285], ["As", 0.8858, 0.875, 0.1285], ["Al", 0.9951, 0.0013, 0.0874], ["In", 0.2529, 0.2476, 0.0833], ["Al", 0.0016, 0.4977, 0.0871], ["In", 0.2484, 0.7559, 0.0864], ["Al", 0.494, 0.0018, 0.0829], ["In", 0.7462, 0.249, 0.084], ["Al", 0.5047, 0.4944, 0.0884], ["In", 0.7454, 0.7575, 0.0846], ["As", 0.1041, 0.3681, 0.0415], ["As", 0.3781, 0.12, 0.0362], ["As", 0.1061, 0.879, 0.0454], ["As", 0.4023, 0.6275, 0.0483], ["As", 0.5953, 0.3678, 0.0416], ["As", 0.8785, 0.1144, 0.0444], ["As", 0.601, 0.8698, 0.0396], ["As", 0.8989, 0.6333, 0.0455], ["Al", 0.9836, 0.2278, 0.9973], ["In", 0.2048, 0.0225, 0.9977], ["Al", 0.0467, 0.7267, 0.0019], ["In", 0.2434, 0.5176, 0.0169], ["Al", 0.5149, 0.2209, 0.9914], ["In", 0.7267, 0.0123, 0.001], ["Al", 0.5062, 0.7263, 0.9959], ["In", 0.7565, 0.4916, 0.0174], ["O", 0.2508, 0.909, 0.5131], ["O", 0.7617, 0.5559, 0.7793], ["O", 0.981, 0.6961, 0.9591], ["O", 0.0266, 0.1722, 0.7374], ["Si", 0.9413, 0.1511, 0.9046], ["Si", 0.121, 0.7093, 0.8826], ["O", 0.5982, 0.5812, 0.9054], ["O", 0.0841, 0.6873, 0.5214], ["O", 0.8662, 0.6671, 0.6618], ["O", 0.9344, 0.9415, 0.8297], ["O", 0.9579, 0.3142, 0.5234], ["Si", 0.7096, 0.9021, 0.6244], ["Si", 0.6127, 0.5055, 0.4892], ["Si", 0.5618, 0.4944, 0.6536], ["O", 0.3617, 0.3992, 0.4435], ["O", 0.0029, 0.3761, 0.7664], ["O", 0.5259, 0.0232, 0.4716], ["Si", 0.9862, 0.1152, 0.6965], ["Al", 0.6632, 0.4545, 0.8924], ["Al", 0.1856, 0.4881, 0.8368], ["O", 0.9233, 0.4106, 0.6579], ["O", 0.4593, 0.2646, 0.9472], ["O", 0.3268, 0.7252, 0.6399], ["Si", 0.974, 0.2445, 0.7726], ["Si", 0.6993, 0.1172, 0.8707], ["Si", 0.3192, 0.8041, 0.5321], ["O", 0.7784, 0.9731, 0.9458], ["Si", 0.4676, 0.271, 0.6753], ["Al", 0.4243, 0.5257, 0.7988], ["O", 0.6743, 0.1649, 0.8265], ["Si", 0.6515, 0.2655, 0.4986], ["O", 0.6661, 0.1596, 0.5976], ["Si", 0.7387, 0.6881, 0.6771], ["O", 0.0606, 0.4348, 0.5796], ["O", 0.2047, 0.1443, 0.6272], ["O", 0.8733, 0.3561, 0.9954], ["O", 0.9177, 0.2317, 0.9439], ["O", 0.808, 0.7734, 0.7955], ["O", 0.0071, 0.2083, 0.8156], ["O", 0.8798, 0.2909, 0.5935], ["Al", 0.052, 0.1531, 0.4949], ["O", 0.327, 0.4324, 0.835], ["Si", 0.9646, 0.9089, 0.8745], ["Si", 0.1364, 0.0307, 0.6382], ["O", 0.1617, 0.3546, 0.65], ["O", 0.0802, 0.4032, 0.8514], ["O", 0.3963, 0.2259, 0.8731], ["O", 0.2175, 0.9212, 0.639], ["O", 0.5603, 0.5415, 0.813], ["Si", 0.2606, 0.7611, 0.9561], ["O", 0.6881, 0.7944, 0.6529], ["O", 0.0821, 0.8361, 0.8722], ["O", 0.4159, 0.9158, 0.6082], ["O", 0.6899, 0.6366, 0.5667], ["Si", 0.8798, 0.2908, 0.6441], ["O", 0.2639, 0.5404, 0.5983], ["Si", 0.4997, 0.9206, 0.5708], ["O", 0.8623, 0.4997, 0.5562], ["O", 0.7875, 0.9854, 0.775], ["O", 0.9924, 0.8779, 0.5498], ["O", 0.6245, 0.8969, 0.5875], ["Si", 0.6655, 0.145, 0.6434], ["Si", 0.6915, 0.2306, 0.7867], ["Si", 0.8006, 0.0556, 0.4905], ["O", 0.7351, 0.5667, 0.4956], ["O", 0.0134, 0.6276, 0.8896], ["O", 0.9893, 0.8396, 0.4742], ["O", 0.4534, 0.8291, 0.5385], ["O", 0.1055, 0.4927, 0.7113], ["O", 0.5474, 0.3702, 0.8831], ["O", 0.9518, 0.4685, 0.9361], ["O", 0.2148, 0.2364, 0.8347], ["O", 0.3447, 0.651, 0.7947], ["O", 0.9701, 0.1975, 0.6598], ["O", 0.5471, 0.1633, 0.6658], ["O", 0.3943, 0.7453, 0.9638], ["Si", 0.4708, 0.0947, 0.5061], ["Si", 0.9413, 0.3908, 0.5629], ["O", 0.7587, 0.2412, 0.6585], ["O", 0.9357, 0.0732, 0.476], ["Si", 0.303, 0.8407, 0.6159], ["O", 0.0836, 0.2744, 0.468], ["O", 0.8351, 0.209, 0.7705], ["O", 0.6277, 0.6599, 0.9769], ["O", 0.7051, 0.9801, 0.8726], ["O", 0.399, 0.2588, 0.794], ["O", 0.0073, 0.4919, 0.4763], ["O", 0.1487, 0.7457, 0.7654], ["Si", 0.5752, 0.5603, 0.5728], ["O", 0.5982, 0.4713, 0.6083], ["O", 0.7652, 0.9363, 0.4725], ["Si", 0.9995, 0.7, 0.6548], ["Si", 0.9666, 0.8962, 0.5954], ["O", 0.8669, 0.7132, 0.5255], ["Si", 0.8106, 0.6719, 0.7628], ["O", 0.2495, 0.3259, 0.5802], ["Si", 0.3422, 0.2856, 0.8359], ["O", 0.3611, 0.8752, 0.4416], ["O", 0.6583, 0.149, 0.7492], ["O", 0.188, 0.679, 0.9886], ["O", 0.465, 0.6342, 0.5861], ["Al", 0.7696, 0.1951, 0.5656], ["O", 0.8339, 0.9069, 0.6053], ["O", 0.7998, 0.6248, 0.9263], ["O", 0.5545, 0.3781, 0.6779], ["O", 0.656, 0.7989, 0.9174], ["O", 0.1681, 0.6164, 0.4535], ["O", 0.2158, 0.8883, 0.9574], ["O", 0.6641, 0.3605, 0.785], ["O", 0.0136, 0.7911, 0.6203], ["O", 0.0317, 0.0113, 0.6084], ["Si", 0.6821, 0.4835, 0.8088], ["Si", 0.1229, 0.4291, 0.7504], ["O", 0.7431, 0.4602, 0.8493], ["O", 0.0526, 0.2146, 0.8887], ["O", 0.3741, 0.2837, 0.6417], ["O", 0.301, 0.6911, 0.5064], ["Si", 0.8766, 0.8915, 0.7909], ["O", 0.946, 0.655, 0.7534], ["O", 0.4317, 0.5407, 0.6535], ["O", 0.2052, 0.4966, 0.5255], ["O", 0.862, 0.835, 0.8919], ["O", 0.0951, 0.1459, 0.9817], ["Si", 0.3596, 0.3245, 0.7536], ["O", 0.5272, 0.2188, 0.5083], ["Si", 0.9754, 0.3602, 0.4769], ["O", 0.723, 0.3011, 0.5357], ["O", 0.7222, 0.1655, 0.4729], ["O", 0.5505, 0.4985, 0.5317], ["Si", 0.212, 0.6582, 0.7923], ["O", 0.2194, 0.3316, 0.7535], ["O", 0.9734, 0.8758, 0.7574], ["O", 0.7428, 0.3874, 0.9302], ["O", 0.7461, 0.7149, 0.7238], ["O", 0.6541, 0.5804, 0.6723], ["O", 0.2226, 0.7029, 0.9135], ["O", 0.1368, 0.1054, 0.5325], ["Si", 0.0884, 0.2672, 0.8481], ["Si", 0.9844, 0.7809, 0.5167], ["Si", 0.8641, 0.3662, 0.9483], ["O", 0.4054, 0.2534, 0.7171], ["Si", 0.029, 0.7589, 0.7406], ["O", 0.0829, 0.0296, 0.6827], ["O", 0.4899, 0.0411, 0.5491], ["O", 0.825, 0.1691, 0.8804], ["Si", 0.7821, 0.088, 0.7453], ["Si", 0.747, 0.8983, 0.909], ["O", 0.336, 0.113, 0.4974], ["Si", 0.1855, 0.6151, 0.5015], ["Si", 0.245, 0.2767, 0.6252], ["O", 0.1416, 0.0461, 0.4642], ["Si", 0.2233, 0.0382, 0.504], ["O", 0.6966, 0.0129, 0.6524], ["O", 0.5985, 0.1575, 0.8985], ["Si", 0.6677, 0.6673, 0.9313], ["O", 0.8587, 0.0672, 0.708], ["O", 0.0702, 0.5919, 0.6432], ["O", 0.8065, 0.0801, 0.5366], ["O", 0.0471, 0.7619, 0.6948], ["Si", 0.7923, 0.6043, 0.5366], ["O", 0.6339, 0.3775, 0.4725], ["O", 0.6376, 0.1511, 0.9887], ["O", 0.1616, 0.5249, 0.7854], ["O", 0.9792, 0.0195, 0.9022], ["Al", 0.066, 0.4588, 0.6633], ["Si", 0.1975, 0.4508, 0.5703], ["O", 0.2577, 0.7939, 0.5743], ["Si", 0.5025, 0.2572, 0.9028], ["O", 0.5412, 0.5686, 0.4566], ["Si", 0.9344, 0.6056, 0.9284], ["Si", 0.3669, 0.6084, 0.619], ["O", 0.4061, 0.4512, 0.7563], ["O", 0.1735, 0.6452, 0.8411], ["O", 0.8681, 0.3404, 0.4509]]}, "definitions": "The barrier for holes is the channel's valence edge less the insulator's, and that for electrons is the insulator's conduction edge less the channel's. By our own rule, the glass's valence edge passes over one filled level for every 20 anions, which in oxides usually puts it 0.2 to 0.7 eV under the highest, and with nitrogen can put it further. Its conduction edge passes over up to as many empty levels that are spread over fewer than ten atoms.", "run_times": ["r²SCAN and HSE06 on the channel's crystal in our DFT code (8 atoms): 322 s on 16 vCPUs (Intel Xeon).", "melt, quench and vibrations of the glass with PET-MAD, 6 runs (118 atoms): 2,426 to 2,746 s each on 4 vCPUs (AMD EPYC).", "r²SCAN relaxation of the glass in our DFT code, 6 runs (118 atoms): 82 to 181 s each on 16 vCPUs (AMD EPYC, Intel Xeon).", "levels of the glass in our DFT code, once with HSE06 and twice with dielectric-dependent PBE0, 6 runs (118 atoms): 219 to 574 s each on 16 vCPUs (AMD EPYC, Intel Xeon).", "melt and quench of the insulator on the channel with PET-MAD, 10 runs (262 atoms): 697 to 2,441 s each on 16 vCPUs (AMD EPYC, Intel Xeon).", "r²SCAN relaxation of the stack in our DFT code, 10 runs (262 atoms): 252 to 431 s each on 16 vCPUs (AMD EPYC, Intel Xeon)."]}